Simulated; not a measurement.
{"material": "amorphous SiO₂/largely crystalline HfO₂ with an oxide layer of 50% B and 50% Ra", "family": "dipole layers between amorphous silica and largely crystalline hafnia", "design": {"dopant": "Ra", "codopant": "B", "share": 50}, "added_cations_1e14_per_cm2": {"B": 3.63, "Ra": 3.63}, "method": "Learned potentials made this structure. NEP89 quenched the two films, and PET-MAD relaxed them, and then, with every mass set to 25 u, melted the middle of the stack at 5000 K, held it at 3200 K for 4.5 ps, cooled it to 1400 K in 9 ps and then to 100 K, and relaxed it. r²SCAN at 500 eV (PAW, Γ point, dipole correction) then relaxed it for up to 12 steps, towards 0.12 eV/Å. Atoms tagged 0 stayed where the potentials put them, and those tagged 2 moved as one body. The undoped stacks' and crystalline oxides' values were calculated beforehand in the DFT code, with the same PAW files. A threshold shift is the vacuum step of a blank, which is the same stack with a layer of HfO₂, less this stack's.", "check_against_measurements": "This method missed its check: for six elements, differences between mean shifts were 0.32 V off, where 0.25 was allowed and predicting no change gives 0.44. That supports a large change's direction, and not its size. The other quantities are unchecked. No measured shift was compared for B. No measured shift was compared for Ra.", "limits": "There is no silicon channel, gate metal or fixed charge, and the layer was put at the interface by hand. The potentials have no explicit long-range electrostatics. PET-MAD's energies favour large dipoles more than r²SCAN's do, so it probably exaggerates differences between layers. The slab's free faces can set its gap. The melt's height is fixed by an assumed volume for each oxide, which the added thickness mostly repeats.", "note": "This is one small glass. Its step scatters from glass to glass by 0.6 to 1.2 V, depending on the layer, so only the mean of many is a prediction. A state's shares are as the DFT code divides it among the atoms, and another division would give other shares.", "zero_of_the_shifts": "The blank only adds HfO₂ to HfO₂, which should shift nothing, yet its vacuum step lies 0.26 ± 0.05 V from that of the stack with no layer, for an unknown cause. So the zero of these shifts is unsure by about that much, and those from the blank were mostly more negative than the measured ones.", "threshold_shift_of_all_cells_V": {"mean": -0.933, "standard_error": 0.08, "cells": 128, "mean_from_the_stack_with_no_layer": -0.669}, "r2SCAN": {"vacuum_step_hafnia_less_silica_eV": 0.559, "slab_gap_eV": 3.583, "highest_filled_state_shares": {"Si": 0.0, "O": 0.93, "Hf": 0.04, "Ra": 0.03, "B": 0.0}, "lowest_empty_state_shares": {"Si": 0.23, "O": 0.73, "Hf": 0.0, "Ra": 0.03, "B": 0.0}, "threshold_shift_V": -2.412, "largest_force_left_eV_per_angstrom": 1.018, "dopants": {"B": {"effective_coordination_number": 3.05, "oxygen_bond_angstrom": 1.401, "share_of_its_oxygens_on_Si": 0.09, "share_of_its_oxygens_on_Hf": 0.64}, "Ra": {"effective_coordination_number": 6.53, "oxygen_bond_angstrom": 2.831, "share_of_its_oxygens_on_Si": 0.18, "share_of_its_oxygens_on_Hf": 0.68}}, "Si_O_Si_bridges": 48, "oxygens_on_one_Si": 1, "O_O_bonds": 0}, "structure_from_the_learned_potentials": {"cell_angstrom": [10.5, 10.5, 29.0], "elements": "Si Si Si O O O O O Si O O O O O O O O O Si O Si O O O Si O O O O O Si O Si O O Si Si O Si Si Si O O O Si O O O Si O O Si O Si Si O O O O O O O O Si O O O Si Si O Si Si Hf O O Hf Hf O Hf O O O O O O Hf O Hf O Hf Hf O O Hf Hf O O O O Hf O O Hf O O O O Hf Hf Hf O Hf O O O O O Hf O O O O O Hf O Hf Hf O Hf O O O Hf O Hf O O O O O Hf O O O O Ra B Ra B O B O O Ra O O O O O O B Ra", "tags": "101000110010010110110100101010110101100011110110011011010001100101011000122122212221121222221212122211121121112211112121112121221111222221211121111111111111111111", "positions_angstrom": [[4.95, 8.123, 11.175], [5.356, 6.507, 5.705], [5.492, 1.672, 9.046], [4.18, 5.397, 5.544], [1.628, 4.806, 5.473], [1.114, 8.47, 7.639], [4.605, 2.481, 10.157], [4.726, 3.943, 12.324], [8.049, 5.33, 5.917], [6.78, 2.412, 8.37], [0.083, 1.553, 12.328], [6.089, 2.103, 5.853], [2.906, 4.525, 7.769], [2.855, 2.065, 12.252], [0.042, 10.028, 5.841], [8.714, 3.152, 11.432], [4.966, 6.688, 12.0], [6.75, 5.894, 5.112], [2.931, 5.595, 8.967], [5.897, 9.232, 11.929], [1.043, 8.726, 6.047], [5.48, 7.952, 9.661], [2.514, 9.02, 5.488], [9.442, 9.755, 8.173], [0.35, 1.779, 9.322], [4.476, 9.098, 7.392], [3.391, 8.574, 11.06], [7.927, 3.803, 6.426], [1.785, 10.119, 12.327], [8.487, 1.21, 6.622], [9.676, 4.174, 10.599], [1.633, 1.225, 10.16], [0.017, 8.71, 8.797], [8.208, 0.931, 18.226], [3.513, 2.834, 5.832], [1.584, 1.156, 11.786], [9.131, 1.572, 11.522], [0.571, 7.324, 5.387], [4.574, 1.642, 6.205], [4.758, 7.742, 8.225], [4.38, 2.434, 11.764], [9.514, 1.125, 10.009], [6.106, 0.436, 9.941], [5.401, 1.314, 12.354], [0.358, 5.767, 5.826], [0.28, 3.352, 9.719], [0.874, 9.172, 10.087], [5.62, 6.753, 7.288], [9.351, 6.058, 8.352], [1.599, 5.852, 9.88], [8.865, 5.03, 9.511], [4.083, 9.208, 5.811], [4.064, 5.164, 10.062], [1.306, 5.962, 11.474], [9.804, 0.37, 7.045], [9.681, 7.397, 9.192], [4.896, 7.964, 5.086], [0.142, 5.61, 7.447], [4.504, 1.344, 7.809], [7.902, 0.601, 11.996], [2.616, 5.401, 12.272], [0.369, 1.413, 7.749], [4.37, 0.25, 5.387], [4.136, 5.312, 11.666], [9.456, 5.36, 5.09], [1.165, 7.494, 12.013], [3.315, 7.041, 8.392], [1.815, 8.824, 11.339], [6.358, 0.265, 11.538], [8.207, 6.273, 7.238], [3.06, 4.377, 6.145], [7.349, 2.369, 6.834], [6.452, 7.451, 18.595], [9.924, 5.173, 23.858], [6.427, 7.98, 23.913], [8.164, 10.127, 19.789], [1.177, 9.131, 23.482], [9.926, 10.423, 23.859], [8.174, 3.881, 23.487], [2.933, 8.98, 20.032], [1.176, 7.661, 22.092], [1.174, 5.137, 21.9], [2.924, 5.174, 23.853], [6.4, 1.019, 20.183], [9.903, 1.018, 20.233], [2.926, 1.298, 22.383], [1.111, 0.922, 18.278], [8.178, 9.13, 23.486], [6.422, 2.731, 23.914], [6.425, 1.294, 22.388], [1.175, 3.881, 23.481], [8.173, 2.41, 22.1], [4.657, 8.624, 18.265], [2.926, 6.547, 22.383], [8.208, 4.864, 19.773], [4.684, 10.387, 21.901], [3.391, 7.673, 16.517], [2.926, 7.984, 23.909], [4.681, 5.138, 21.902], [4.676, 3.881, 23.484], [3.294, 1.303, 16.631], [4.617, 3.31, 18.184], [1.153, 10.101, 19.796], [8.176, 7.66, 22.097], [9.859, 7.729, 16.39], [8.158, 6.187, 18.186], [8.175, 5.134, 21.903], [2.849, 7.464, 18.598], [9.913, 7.582, 18.374], [2.795, 2.277, 18.504], [4.678, 7.662, 22.095], [9.923, 1.295, 22.386], [1.236, 8.74, 18.198], [4.667, 6.068, 18.333], [4.553, 9.797, 16.12], [9.902, 6.26, 20.183], [8.175, 10.385, 21.904], [6.517, 2.28, 18.442], [6.425, 5.171, 23.86], [9.94, 3.717, 19.967], [1.166, 6.215, 18.227], [2.894, 6.244, 20.25], [1.174, 10.386, 21.899], [9.936, 2.258, 18.49], [9.929, 7.983, 23.909], [4.712, 10.065, 19.837], [4.679, 9.131, 23.484], [1.173, 2.41, 22.092], [1.152, 4.879, 19.772], [1.216, 3.478, 18.169], [8.049, 8.735, 18.205], [9.907, 9.012, 19.902], [6.427, 6.545, 22.387], [4.676, 2.412, 22.094], [9.925, 6.546, 22.385], [6.426, 10.421, 23.862], [2.927, 10.424, 23.852], [8.207, 3.493, 18.155], [2.924, 2.733, 23.907], [10.038, 2.434, 16.389], [4.662, 4.737, 19.831], [3.022, 1.019, 20.124], [9.926, 2.733, 23.911], [6.405, 8.941, 20.061], [6.467, 6.232, 20.243], [1.39, 9.656, 15.712], [4.304, 0.441, 16.868], [9.322, 5.133, 15.838], [9.398, 1.703, 15.433], [9.728, 0.439, 15.104], [7.186, 2.906, 15.473], [10.447, 5.113, 11.719], [2.894, 3.723, 20.029], [7.534, 9.746, 15.765], [5.859, 7.685, 16.475], [6.444, 3.717, 19.941], [5.027, 0.645, 18.066], [6.934, 4.232, 15.274], [6.463, 2.124, 16.328], [8.287, 2.32, 14.787], [4.62, 8.406, 16.728], [4.572, 5.065, 15.896]]}, "structure_after_r2SCAN": {"cell_angstrom": [10.5, 10.5, 29.0], "elements": "Si Si Si O O O O O Si O O O O O O O O O Si O Si O O O Si O O O O O Si O Si O O Si Si O Si Si Si O O O Si O O O Si O O Si O Si Si O O O O O O O O Si O O O Si Si O Si Si Hf O O Hf Hf O Hf O O O O O O Hf O Hf O Hf Hf O O Hf Hf O O O O Hf O O Hf O O O O Hf Hf Hf O Hf O O O O O Hf O O O O O Hf O Hf Hf O Hf O O O Hf O Hf O O O O O Hf O O O O Ra B Ra B O B O O Ra O O O O O O B Ra", "tags": "101000110010010110110100101010110101100011110110011011010001100101011000122122212221121222221212122211121121112211112121112121221111222221211121111111111111111111", "positions_angstrom": [[4.981, 8.116, 11.146], [5.356, 6.507, 5.705], [5.505, 1.651, 9.03], [4.18, 5.397, 5.544], [1.628, 4.806, 5.473], [1.114, 8.47, 7.639], [4.682, 2.537, 10.103], [4.852, 3.988, 12.257], [8.049, 5.33, 5.917], [6.78, 2.412, 8.37], [0.382, 1.761, 12.293], [6.089, 2.103, 5.853], [2.906, 4.525, 7.769], [3.044, 2.092, 12.223], [0.042, 10.028, 5.841], [8.784, 3.111, 11.437], [5.022, 6.692, 11.96], [6.75, 5.894, 5.112], [2.942, 5.594, 8.969], [5.894, 9.236, 11.88], [1.043, 8.726, 6.047], [5.513, 7.939, 9.628], [2.514, 9.02, 5.488], [9.442, 9.755, 8.173], [0.418, 1.751, 9.358], [4.476, 9.098, 7.392], [3.413, 8.497, 10.97], [7.927, 3.803, 6.426], [1.953, 10.153, 12.2], [8.487, 1.21, 6.622], [9.715, 4.123, 10.584], [1.812, 1.288, 10.077], [0.017, 8.71, 8.797], [8.72, -0.18, 17.374], [3.513, 2.834, 5.832], [1.782, 1.205, 11.712], [9.254, 1.532, 11.763], [0.571, 7.324, 5.387], [4.574, 1.642, 6.205], [4.758, 7.742, 8.225], [4.535, 2.469, 11.706], [9.704, 1.075, 10.188], [6.05, 0.378, 9.87], [5.579, 1.378, 12.274], [0.358, 5.767, 5.826], [0.302, 3.351, 9.643], [0.897, 9.183, 10.051], [5.62, 6.753, 7.288], [9.351, 6.058, 8.352], [1.608, 5.861, 9.858], [8.892, 5.022, 9.514], [4.083, 9.208, 5.811], [4.095, 5.174, 10.03], [1.34, 5.963, 11.458], [9.804, 0.37, 7.045], [9.676, 7.401, 9.18], [4.896, 7.964, 5.086], [0.142, 5.61, 7.447], [4.504, 1.344, 7.809], [7.975, 0.453, 11.778], [2.66, 5.384, 12.222], [0.369, 1.413, 7.749], [4.37, 0.25, 5.387], [4.186, 5.336, 11.632], [9.456, 5.36, 5.09], [1.212, 7.507, 11.976], [3.315, 7.041, 8.392], [1.864, 8.835, 11.277], [6.429, 0.231, 11.455], [8.207, 6.273, 7.238], [3.06, 4.377, 6.145], [7.349, 2.369, 6.834], [6.932, 6.346, 17.748], [10.418, 4.05, 22.988], [6.921, 6.857, 23.043], [8.645, 9.015, 18.929], [1.671, 8.008, 22.612], [10.42, 9.3, 22.989], [8.668, 2.757, 22.617], [3.434, 7.881, 19.191], [1.67, 6.538, 21.222], [1.668, 4.014, 21.03], [3.418, 4.05, 22.984], [6.894, -0.081, 19.304], [10.401, -0.084, 19.366], [3.42, 0.174, 21.514], [1.607, -0.186, 17.414], [8.672, 8.007, 22.617], [6.916, 1.607, 23.044], [6.919, 0.171, 21.519], [1.669, 2.758, 22.612], [8.667, 1.286, 21.23], [5.122, 7.545, 17.41], [3.42, 5.424, 21.514], [8.706, 3.761, 18.899], [5.178, 9.263, 21.031], [3.856, 6.581, 15.673], [3.42, 6.86, 23.039], [5.175, 4.014, 21.032], [5.17, 2.758, 22.614], [3.807, 0.178, 15.791], [5.13, 2.186, 17.302], [1.647, 8.987, 18.94], [8.67, 6.537, 21.228], [10.338, 6.702, 15.544], [8.651, 5.09, 17.334], [8.669, 4.011, 21.034], [3.33, 6.372, 17.745], [10.387, 6.494, 17.521], [3.276, 1.18, 17.627], [5.172, 6.538, 21.226], [10.417, 0.172, 21.516], [1.717, 7.623, 17.388], [5.156, 4.988, 17.54], [5.032, 8.678, 15.237], [10.402, 5.148, 19.324], [8.669, 9.262, 21.034], [7.042, 1.171, 17.529], [6.919, 4.048, 22.991], [10.442, 2.605, 19.102], [1.633, 5.096, 17.339], [3.351, 5.131, 19.385], [1.668, 9.263, 21.03], [10.418, 1.145, 17.626], [10.423, 6.86, 23.04], [5.216, 8.974, 18.957], [5.173, 8.008, 22.614], [1.667, 1.287, 21.223], [1.638, 3.778, 18.894], [1.689, 2.372, 17.266], [8.527, 7.625, 17.382], [10.392, 7.913, 19.06], [6.921, 5.422, 21.518], [5.17, 1.288, 21.224], [10.419, 5.423, 21.516], [6.92, 9.298, 22.993], [3.421, 9.3, 22.982], [8.727, 2.393, 17.284], [3.418, 1.61, 23.038], [10.463, 1.207, 15.502], [5.169, 3.606, 18.966], [3.532, -0.079, 19.232], [10.42, 1.61, 23.041], [6.877, 7.829, 19.218], [6.972, 5.107, 19.385], [1.794, 8.712, 14.984], [4.828, -0.682, 15.994], [9.984, 4.044, 15.051], [9.892, 0.675, 14.397], [10.051, -0.545, 13.901], [7.741, 1.981, 14.554], [10.506, 5.076, 11.694], [3.381, 2.614, 19.132], [8.042, 8.583, 14.949], [6.328, 6.578, 15.649], [6.954, 2.593, 19.042], [5.617, -0.474, 17.142], [7.452, 3.281, 14.498], [7.198, 1.018, 15.348], [8.932, 1.614, 13.688], [5.089, 7.302, 15.876], [5.083, 4.075, 15.116]]}, "run_times": ["melt and quench of 2 cells with the learned potential PET-MAD, 64 runs (162 atoms): 3,363 to 5,382 s each on 4 vCPUs (AMD EPYC).", "r²SCAN relaxation, 128 runs (162 atoms): 277 to 1,927 s each on 16 vCPUs (AMD EPYC, Intel Xeon).", "HSE06 single point, 4 runs (162 atoms): 402 to 919 s each on 16 vCPUs (AMD EPYC, Intel Xeon)."]}